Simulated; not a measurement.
{"formula": "MoS2", "space_group": "R3m", "property": "a dopant's or impurity's charge states, levels and formation energy", "of": {"defect": "Mg on Mo's site"}, "series": ["Guests on Mo's site in MoS2 (R3m)", "Mg on Mo's site in different crystals"], "results": {"r²SCAN+rVV10": {"method": {"name": "r²SCAN+rVV10 supercell at one k-point, searched from several starting structures in PBEsol, corrected for its size, and set against HSE06's band edges, with the energies of the states that are stable or nearly so from a larger supercell of 96 atoms at four k-points", "program": "VASP 6.6.1 for the supercells and the alignment of the band edges, and our DFT code for the host's permittivities, gap in HSE06 and competing phases, with our own scripts for the search, the relaxations and the size correction", "known_error": "As it's run here, against 16 measured levels of s and p elements on a site (12 in Si or Ge), this method was 0.09 eV off on average, or 7% of the gap (34% at worst), where guessing mid-gap is 31% off. That passed our mark. It gave no value for 2 more. The tests of the method as it's run here weren't blind: the calculation, and our rules for which values count, were refined after results on those cases had been seen, though nothing was fitted to them. Formation energies were checked only for 8 interstitial 3d metals in Si, and were 0.43 eV (16%) from measured ones on average, and mostly too low.", "formation_energies": "They are VASP's, all raised by 0.01 eV, which is our DFT code's difference from it on single points at a charge of −1, each with its own elements. That is because VASP's PAW files here are lighter."}, "values": {"host_band_gap_in_HSE06_eV": 1.43, "stable_charges": [0, -1, -2, -3], "transition_levels": [{"charges": "0/-1", "above_valence_band_eV": 0.27, "below_conduction_band_eV": 1.15}, {"charges": "-1/-2", "above_valence_band_eV": 0.74, "below_conduction_band_eV": 0.68}, {"charges": "-2/-3", "above_valence_band_eV": 1.29, "below_conduction_band_eV": 0.14}], "formation_energy_with_fermi_level_at_valence_band_top_eV": {"+2": 4.75, "+1": 4.14, "0": 3.97, "-1": 4.24, "-2": 4.99, "-3": 6.28, "-4": 7.97}, "formation_energy_with_fermi_level_in_mid_gap_eV": 3.53, "growth_for_these_energies": {"favours_the_defect": "most", "chemical_potentials_from_elements_at_0_K_eV": {"Mg": -3.38, "Mo": -2.94}, "in_equilibrium_with": ["solid MgS₂ (structure by analogy)"]}, "unpaired_electrons": {"0": null, "-1": null, "-2": null, "-3": 1}, "capture_of_a_carrier": {"charge_before": -2, "captures": "hole", "zero_phonon_line_eV": 0.75, "relaxation_energy_eV": 0.02, "mean_phonon_energy_meV": null, "huang_rhys_factor": null, "classical_barrier_to_nonradiative_capture_eV": null, "emission_peak_if_radiative_eV": 0.72, "emission_width_at_300_K_eV": 0.08}}, "bader_charges": {"method": "Bader's partition of r²SCAN+rVV10's density in our DFT code, on VASP's structures and spins, in units of e. They are usually much smaller than formal charges.", "by_the_cell's_charge": {"0": {"guest": 1.69, "atom_that_it_replaces": 1.33, "nearest_neighbours": [{"element": "S", "count": 6, "mean_charge": -0.8, "in_the_perfect_crystal": -0.66}]}, "−1": {"guest": 1.69, "atom_that_it_replaces": 1.33, "nearest_neighbours": [{"element": "S", "count": 6, "mean_charge": -0.83, "in_the_perfect_crystal": -0.66}]}, "−2": {"guest": 1.69, "atom_that_it_replaces": 1.33, "nearest_neighbours": [{"element": "S", "count": 6, "mean_charge": -0.85, "in_the_perfect_crystal": -0.66}]}, "−3": {"guest": 1.69, "atom_that_it_replaces": 1.33, "nearest_neighbours": [{"element": "S", "count": 6, "mean_charge": -0.88, "in_the_perfect_crystal": -0.66}]}}}, "second_code": {"method": "Our DFT code repeated the stable states in r²SCAN+rVV10 as single points on VASP's structures and spins, with its own PAW files and its own energies of the elements. It then searched each for a lower electronic state, with the spin free and the atoms held. The structures, the band edges, any change in a larger supercell and any hydrogen-like estimate are taken from the first calculation, so those aren't checked.", "levels_above_valence_band": {"(0/−1)": {"VASP_eV": 0.27, "dft_eV": 0.26, "difference_as_percent_of_the_gap": -1.1}, "(−1/−2)": {"VASP_eV": 0.74, "dft_eV": 0.73, "difference_as_percent_of_the_gap": -1.2}, "(−2/−3)": {"VASP_eV": 1.29, "dft_eV": 1.26, "difference_as_percent_of_the_gap": -2.3}}, "formation_energy_from_the_elements_in_mid_gap": {"VASP_eV": 3.08, "dft_eV": 3.09, "difference_as_percent": 0.2}, "search_by_charge": {"0": "It found no state more than 0.05 eV lower.", "−1": "It found no state more than 0.05 eV lower.", "−2": "It found no state more than 0.05 eV lower.", "−3": "It found no state more than 0.05 eV lower."}}, "g0w0": {"method": "Our DFT code ran G₀W₀ from r²SCAN, without spin–orbit coupling, on the host's own cell, with a k-mesh of 9×9×4, and on the defect's closed shells, with the supercell's 48 sites and one k-point. A closed shell's quasiparticle gives the level with the atoms held, and our own code corrects that for the cell's size, taking its charge as a point. It also adds the change that treating the layers as dielectric slabs makes to r²SCAN+rVV10's level in that cell. VASP's energy of the relaxation that follows is added where an electron leaves, and subtracted where one arrives. A level that takes several electrons at once is the mean of its steps. These levels weren't converged in the cell's size or checked against measurements, and a d or f level can depend strongly on the functional from which G₀W₀ starts.", "host's_gap_eV": 1.37, "levels": {"(−1/−2)": {"r²SCAN+rVV10's_level_as_percent_of_HSE06's_gap": 52, "doubt": "Our DFT code warned of this quasiparticle, or it mixes several of r²SCAN's orbitals.", "G₀W₀'s_level_above_its_valence_band_eV": 0.69, "as_percent_of_its_gap": 51, "steps": [{"from_charge": -2, "to_charge": -1, "G₀W₀'s_level_with_the_atoms_held_eV": 0.65, "r²SCAN+rVV10's_relaxation_energy_eV": 0.02, "change_in_a_larger_supercell_eV": 0.02}]}, "(−2/−3)": {"r²SCAN+rVV10's_level_as_percent_of_HSE06's_gap": 90, "G₀W₀'s_level_above_its_valence_band_eV": 1.34, "as_percent_of_its_gap": 98, "steps": [{"from_charge": -2, "to_charge": -3, "G₀W₀'s_level_with_the_atoms_held_eV": 1.3, "r²SCAN+rVV10's_relaxation_energy_eV": 0.03, "change_in_a_larger_supercell_eV": 0.07}]}}}}, "HSE06": {"method": {"name": "HSE06 supercell at one k-point, with the atoms relaxed from where r²SCAN+rVV10 left them after a search in PBEsol, and corrected for its size, with r²SCAN+rVV10's changes of energy in a larger supercell of 96 atoms at four k-points", "program": "Our DFT code, after the semilocal runs in VASP 6.6.1, with our own scripts for the search, the relaxations and the size correction", "known_error": "As it's run here, against 18 measured levels of s and p elements on a site (13 in Si or Ge), this method was 0.08 eV off on average, or 9% of the gap (36% at worst), and mostly too high, where guessing mid-gap is 32% off. That passed our mark. The tests of the method as it's run here weren't blind: the calculation, and our rules for which values count, were refined after results on those cases had been seen, though nothing was fitted to them."}, "values": {"host_band_gap_eV": 1.3, "stable_charges": [0, -1, -2, -3], "transition_levels": [{"charges": "0/-1", "above_valence_band_eV": 0.08, "below_conduction_band_eV": 1.21}, {"charges": "-1/-2", "above_valence_band_eV": 0.58, "below_conduction_band_eV": 0.72}, {"charges": "-2/-3", "above_valence_band_eV": 1.18, "below_conduction_band_eV": 0.12}], "capture_of_a_carrier": {"check_of_the_relaxation_energy": {"method": "r²SCAN+rVV10 in VASP, on its own structures, corrected for each cell's size", "in_the_first_supercell_at_one_k_point_eV": 0.03, "in_96_atoms_with_four_k_points_eV": 0.01}, "charge_before": -1, "captures": "electron", "zero_phonon_line_eV": 0.72, "relaxation_energy_eV": 0.02, "mean_phonon_energy_meV": null, "huang_rhys_factor": null, "classical_barrier_to_nonradiative_capture_eV": null, "emission_peak_if_radiative_eV": 0.7, "emission_width_at_300_K_eV": 0.08}}}, "DD-RSH-CAM": {"method": {"name": "DD-RSH-CAM supercell at one k-point, with the atoms relaxed from where r²SCAN+rVV10 left them after a search in PBEsol, and corrected for its size, with r²SCAN+rVV10's changes of energy in a larger supercell of 96 atoms at four k-points", "program": "Our DFT code, after the semilocal runs in VASP 6.6.1, with our own scripts for the search, the relaxations and the size correction", "known_error": "As it's run here, against 16 measured levels of s and p elements on a site (13 in Si or Ge), this method was 0.10 eV off on average, or 10% of the gap (42% at worst), and mostly too high, where guessing mid-gap is 31% off. That passed our mark. It gave no value for 2 more. The tests of the method as it's run here weren't blind: the calculation, and our rules for which values count, were refined after results on those cases had been seen, though nothing was fitted to them."}, "values": {"host_band_gap_eV": 1.32, "stable_charges": [0, -1, -2, -3], "transition_levels": [{"charges": "0/-1", "above_valence_band_eV": 0.11, "below_conduction_band_eV": 1.21}, {"charges": "-1/-2", "above_valence_band_eV": 0.6, "below_conduction_band_eV": 0.73}, {"charges": "-2/-3", "above_valence_band_eV": 1.19, "below_conduction_band_eV": 0.13}], "capture_of_a_carrier": {"check_of_the_relaxation_energy": {"method": "r²SCAN+rVV10 in VASP, on its own structures, corrected for each cell's size", "in_the_first_supercell_at_one_k_point_eV": 0.03, "in_96_atoms_with_four_k_points_eV": 0.01}, "charge_before": -1, "captures": "electron", "zero_phonon_line_eV": 0.73, "relaxation_energy_eV": 0.02, "mean_phonon_energy_meV": null, "huang_rhys_factor": null, "classical_barrier_to_nonradiative_capture_eV": null, "emission_peak_if_radiative_eV": 0.71, "emission_width_at_300_K_eV": 0.07}}}}, "agreement": "The functionals r²SCAN+rVV10, HSE06 and DD-RSH-CAM agree that this defect can turn negative (an acceptor level), and that it is stable at a charge of 0, −1, −2 and −3. A level counts here however deep it is, and needn't dope the crystal. Of the levels that can be compared, (0/−1) differs most: r²SCAN+rVV10, HSE06 and DD-RSH-CAM put it 19%, 6% and 8% of the way up their gaps, and differ by 13% of the gap. These results aren't independent: the hybrids start from r²SCAN+rVV10's structures and spins, or from each other's, and try no other charge, and r²SCAN+rVV10 takes HSE06's band edges.", "formation_energy_from_the_elements_in_mid_gap": {"about": "The guest comes from its element at 0 K, and any atom that it replaces returns to its own, so no compound limits their chemical potentials. The Fermi level is in the middle of HSE06's gap, and each method has its own lowest charge there. The elements have r²SCAN's structures and magnetic orders in each method, but for weak moments and moves worth under 0.05 eV, and any change that r²SCAN found in a larger supercell is added in each. Unless it's noted otherwise, the r²SCAN and rev-vdW-DF2 values are VASP's, shifted by our DFT code's difference from it on single points in r²SCAN. The HSE06 value comes from the same code and supercells as its levels, with no dispersion forces. The rev-vdW-DF2 value comes from single points in VASP on r²SCAN's structures and spins, at each charge within 0.5 eV of the lowest in r²SCAN. HSE06's and rev-vdW-DF2's formation energies haven't been checked against measurements. The charge in mid-gap is −1 in r²SCAN+rVV10, −2 in HSE06, −2 in rev-vdW-DF2. HSE06's value rests on elemental Mo, and a hybrid is poorly suited to a metal with partly filled d bands.", "r²SCAN+rVV10": {"program": "VASP, shifted towards our DFT code", "charge": -1, "energy_eV": 3.09}, "HSE06": {"program": "our DFT code", "charge": -2, "energy_eV": 3.29, "by_charge_with_fermi_level_at_valence_band_top_eV": {"0": 3.93, "−1": 4.01, "−2": 4.59, "−3": 5.77}}, "rev-vdW-DF2": {"program": "VASP, shifted towards our DFT code", "charge": -2, "energy_eV": 3.03}, "agreement": {"on_the_sign": "they agree", "spread_eV": 0.26, "spread_as_percent_of_the_mean_size": 8}}, "explaining_quantities": {"about": "These are for the first supercell, and the charges that came out stable, except those whose energy is only an estimate. Each functional relaxes from the last one's structure, and stops once it's predicted to gain under 8 meV more (16 in r²SCAN, after its first step), so distances may be a few hundredths of an Å off its own minimum, or still the last one's. One k-point can split bonds that should be equal, by as much as 6% for a soft centre in a narrow gap, and so a splitting of that size doesn't show a real distortion. A guest's move off its site may be false too. Orbitals are Kohn–Sham ones at the supercell's one k-point, which misses the band edges, and count from that functional's own valence-band top with no correction for the cell's charge, so they aren't transition levels. The nearest atoms needn't all be bonded.", "host_band_edges_on_r²SCAN+rVV10's_structure_with_the_mean_potentials_aligned": {"r²SCAN+rVV10": {"valence_band_top_eV": 0.0, "conduction_band_bottom_eV": 1.03}, "HSE06": {"valence_band_top_eV": -0.29, "conduction_band_bottom_eV": 1.14}}, "host_static_permittivity_in_r²SCAN_principal_values": [5.9, 14.9, 14.9], "r²SCAN+rVV10": {"moments_and_shares": "within VASP's atomic spheres", "nearest_atoms_of_the_replaced_atom_Å": {"S": [2.4, 2.4, 2.4, 2.4, 2.4, 2.4]}, "by_charge": {"0": {"is_settled": false, "nearest_atoms_Å": {"S": [2.5, 2.5, 2.51, 2.51, 2.51, 2.52]}, "guest_off_its_site_Å": 0.02, "largest_move_of_a_host_atom_Å": 0.14, "the_cell's_moment_μB": 2, "moment_on_the_guest_μB": 0.0, "highest_filled_orbital": {"eV": -0.4, "percent_on_the_guest": 0}, "lowest_empty_orbital": {"eV": -0.07, "percent_on_the_guest": 1}}, "-1": {"is_settled": false, "nearest_atoms_Å": {"S": [2.49, 2.49, 2.49, 2.49, 2.51, 2.52]}, "guest_off_its_site_Å": 0.02, "largest_move_of_a_host_atom_Å": 0.16, "the_cell's_moment_μB": 1, "moment_on_the_guest_μB": 0.0, "highest_filled_orbital": {"eV": -0.28, "percent_on_the_guest": 0}, "lowest_empty_orbital": {"eV": 0.08, "percent_on_the_guest": 0}}, "-2": {"is_settled": false, "nearest_atoms_Å": {"S": [2.49, 2.49, 2.49, 2.49, 2.51, 2.51]}, "guest_off_its_site_Å": 0.01, "largest_move_of_a_host_atom_Å": 0.14, "the_cell's_moment_μB": 0, "highest_filled_orbital": {"eV": -0.13, "percent_on_the_guest": 0}, "lowest_empty_orbital": {"eV": 0.24, "percent_on_the_guest": 1}}, "-3": {"nearest_atoms_Å": {"S": [2.48, 2.48, 2.48, 2.48, 2.5, 2.5]}, "guest_off_its_site_Å": 0.01, "largest_move_of_a_host_atom_Å": 0.12, "the_cell's_moment_μB": 1, "moment_on_the_guest_μB": 0.01, "highest_filled_orbital": {"eV": 0.13, "percent_on_the_guest": 1}, "lowest_empty_orbital": {"eV": 0.41, "percent_on_the_guest": 1}}}}, "HSE06": {"moments_and_shares": "Hirshfeld's and Voronoi's, in our DFT code", "nearest_atoms_of_the_replaced_atom_Å": {"S": [2.39, 2.39, 2.39, 2.39, 2.39, 2.39]}, "by_charge": {"0": {"nearest_atoms_Å": {"S": [2.5, 2.5, 2.5, 2.5, 2.51, 2.52]}, "guest_off_its_site_Å": 0.01, "largest_move_of_a_host_atom_Å": 0.16, "the_cell's_moment_μB": 2, "moment_on_the_guest_μB": 0.04, "highest_filled_orbital": {"eV": -0.45, "percent_on_the_guest": 2}, "lowest_empty_orbital": {"eV": 0.21, "percent_on_the_guest": 3}}, "-1": {"nearest_atoms_Å": {"S": [2.49, 2.49, 2.49, 2.49, 2.51, 2.51]}, "guest_off_its_site_Å": 0.02, "largest_move_of_a_host_atom_Å": 0.15, "the_cell's_moment_μB": 1, "moment_on_the_guest_μB": 0.02, "highest_filled_orbital": {"eV": -0.38, "percent_on_the_guest": 2}, "lowest_empty_orbital": {"eV": 0.45, "percent_on_the_guest": 2}}, "-2": {"nearest_atoms_Å": {"S": [2.48, 2.48, 2.48, 2.49, 2.51, 2.52]}, "guest_off_its_site_Å": 0.01, "largest_move_of_a_host_atom_Å": 0.15, "the_cell's_moment_μB": 0, "highest_filled_orbital": {"eV": -0.21, "percent_on_the_guest": 3}, "lowest_empty_orbital": {"eV": 0.73, "percent_on_the_guest": 3}}, "-3": {"nearest_atoms_Å": {"S": [2.47, 2.47, 2.47, 2.47, 2.5, 2.5]}, "guest_off_its_site_Å": 0.01, "largest_move_of_a_host_atom_Å": 0.13, "the_cell's_moment_μB": 1, "moment_on_the_guest_μB": 0.03, "highest_filled_orbital": {"eV": 0.05, "percent_on_the_guest": 3}, "lowest_empty_orbital": {"eV": 0.73, "percent_on_the_guest": 3}}}}, "DD-RSH-CAM": {"moments_and_shares": "Hirshfeld's and Voronoi's, in our DFT code", "nearest_atoms_of_the_replaced_atom_Å": {"S": [2.39, 2.39, 2.39, 2.39, 2.39, 2.39]}, "by_charge": {"0": {"nearest_atoms_Å": {"S": [2.5, 2.5, 2.5, 2.5, 2.51, 2.52]}, "guest_off_its_site_Å": 0.01, "largest_move_of_a_host_atom_Å": 0.15, "the_cell's_moment_μB": 2, "moment_on_the_guest_μB": 0.04, "highest_filled_orbital": {"eV": -0.45, "percent_on_the_guest": 2}, "lowest_empty_orbital": {"eV": 0.25, "percent_on_the_guest": 3}}, "-1": {"nearest_atoms_Å": {"S": [2.49, 2.49, 2.49, 2.49, 2.51, 2.51]}, "guest_off_its_site_Å": 0.02, "largest_move_of_a_host_atom_Å": 0.15, "the_cell's_moment_μB": 1, "moment_on_the_guest_μB": 0.02, "highest_filled_orbital": {"eV": -0.38, "percent_on_the_guest": 2}, "lowest_empty_orbital": {"eV": 0.48, "percent_on_the_guest": 2}}, "-2": {"nearest_atoms_Å": {"S": [2.48, 2.48, 2.48, 2.49, 2.51, 2.52]}, "guest_off_its_site_Å": 0.01, "largest_move_of_a_host_atom_Å": 0.15, "the_cell's_moment_μB": 0, "highest_filled_orbital": {"eV": -0.2, "percent_on_the_guest": 3}, "lowest_empty_orbital": {"eV": 0.75, "percent_on_the_guest": 3}}, "-3": {"nearest_atoms_Å": {"S": [2.47, 2.47, 2.47, 2.47, 2.5, 2.5]}, "guest_off_its_site_Å": 0.01, "largest_move_of_a_host_atom_Å": 0.13, "the_cell's_moment_μB": 1, "moment_on_the_guest_μB": 0.02, "highest_filled_orbital": {"eV": 0.05, "percent_on_the_guest": 3}, "lowest_empty_orbital": {"eV": 0.77, "percent_on_the_guest": 3}}}}}, "structure": {"host": {"relaxed_in": "r²SCAN+rVV10", "relaxed_by": "our DFT code", "cell": {"a": 3.175, "c": 18.585}, "sites": [["Mo", "3a", 0, 0, 0], ["S", "3a", 0, 0, 0.2497], ["S", "3a", 0, 0, 0.417]], "starting_structure": "a measured one from the Crystallography Open Database"}, "defect_in_r²SCAN+rVV10": {"supercell_vectors_Å": [[6.351, -3.667, -6.195], [0.0, 7.333, -6.195], [6.351, 3.667, 6.195]], "the_16_nearest_atoms_from_the_guest_by_charge_Å": {"0, not settled": [["S", 1.69, -0.98, 1.56], ["S", -1.69, -0.98, 1.56], ["S", 1.68, -0.97, -1.58], ["S", 0.0, 1.97, 1.55], ["S", -1.68, -0.97, -1.58], ["S", 0.0, 1.96, -1.57], ["Mo", 1.65, -2.78, -0.01], ["Mo", -1.65, -2.78, -0.02], ["Mo", 1.58, 2.83, -0.01], ["Mo", -1.58, 2.83, -0.01], ["Mo", 3.24, -0.05, -0.01], ["Mo", -3.24, -0.05, -0.02], ["S", 3.15, 1.82, 1.53], ["S", -3.15, 1.82, 1.52], ["S", 0.0, -3.65, 1.52], ["S", 3.15, 1.82, -1.55]], "-1, not settled": [["S", 1.68, -0.98, 1.56], ["S", -1.68, -0.98, 1.56], ["S", 1.67, -0.97, -1.57], ["S", -1.67, -0.97, -1.57], ["S", 0.0, 1.97, 1.56], ["S", 0.0, 1.96, -1.58], ["Mo", -3.23, -0.07, -0.01], ["Mo", 3.23, -0.07, -0.01], ["Mo", 1.62, -2.79, -0.01], ["Mo", -1.62, -2.79, -0.01], ["Mo", -1.58, 2.82, -0.01], ["Mo", 1.58, 2.82, -0.01], ["S", -3.14, 1.81, 1.53], ["S", 3.15, 1.81, 1.53], ["S", -3.15, 1.81, -1.54], ["S", 3.15, 1.81, -1.54]], "-2, not settled": [["S", -1.68, -0.97, 1.55], ["S", 1.68, -0.97, -1.56], ["S", 1.68, -0.97, 1.56], ["S", -1.68, -0.97, -1.57], ["S", 0.0, 1.97, 1.55], ["S", 0.0, 1.97, -1.56], ["Mo", -3.23, -0.03, -0.01], ["Mo", 1.64, -2.78, -0.01], ["Mo", -1.64, -2.78, -0.01], ["Mo", 3.23, -0.03, -0.01], ["Mo", 1.58, 2.83, -0.01], ["Mo", -1.58, 2.83, -0.01], ["S", 3.15, 1.83, 1.53], ["S", -3.15, 1.83, 1.53], ["S", 0.0, -3.65, 1.53], ["S", 3.15, 1.83, -1.54]], "-3": [["S", -1.66, -0.96, -1.57], ["S", 1.66, -0.96, -1.57], ["S", -1.67, -0.96, 1.56], ["S", 1.67, -0.96, 1.56], ["S", 0.0, 1.95, 1.55], ["S", 0.0, 1.95, -1.57], ["Mo", -3.23, -0.02, -0.01], ["Mo", 3.23, -0.02, -0.01], ["Mo", -1.63, -2.79, -0.01], ["Mo", 1.64, -2.79, -0.01], ["Mo", 1.59, 2.83, -0.01], ["Mo", -1.59, 2.83, -0.01], ["S", 0.0, -3.65, 1.53], ["S", 3.16, 1.83, 1.53], ["S", -3.16, 1.83, 1.53], ["S", 3.16, 1.83, -1.54]]}}}, "notes": {"on all the methods": ["Charges from +2 to −4 were calculated, in a supercell of 48 atoms whose images lie 9.6 Å apart. There, at one mean-value k-point, away from Γ, VASP relaxed 59 defect structures with PBEsol, and then, with r²SCAN+rVV10, the best at each charge that the defect held. A relaxation stops, often at its first step in the second functional, once it is predicted to gain under 4 meV more in the first or 8 meV in the second (16 after its first step), and that gain is counted. One that runs out of steps may have up to 50 meV left. The size correction (after Kumagai and Oba) uses a static permittivity of 5.9 to 14.9 by axis. That correction takes the crystal as uniform, and served for the search's comparisons of sites, structures and spins in PBEsol and r²SCAN+rVV10, and for relaxation energies. For the formation energies and levels it was then replaced, in each functional and supercell, by a like correction for a Gaussian charge in a stack of dielectric slabs, one for each layer, with 0.7 Å of vacuum between them and the same overall permittivities. That includes a dipole across the nearest gap between layers, whose size was matched to the far atoms' potentials. None of the tests against measurements used the slabs. Of the structures in PBEsol, 24 began from random distortions, at charges of +1, 0, −1, −2, −3 and −4. Where PBEsol left other forms near the best there, the lowest few were relaxed in r²SCAN+rVV10 too. That stage found no clearly lower state that is counted.", "Only the nearest neighbours are listed, so longer bonds may be left out.", "Every value leaves out spin–orbit coupling, which in r²SCAN+rVV10 narrows the host's gap by 0.03 eV (3%).", "The host was relaxed with its symmetry kept. On a coarser k-mesh that both codes took, VASP's gap with the supercell's PAW files differs from our DFT code's in HSE06 by +0.014 eV (+1.0%), and in DD-RSH-CAM by +0.005 eV (+0.4%).", "DD-RSH-CAM's share of exact exchange comes from the electronic permittivity in r²SCAN, and wasn't made self-consistent. Fitted to the screening in the random-phase approximation on r²SCAN's bands, its inverse range is 1.39 Å⁻¹.", "The search can still miss a lower structure. In 91 settled defects of a random sample, twelve further random starting structures at each charge that they held lowered the least energy at some Fermi level by over 0.1 eV in 11, in r²SCAN's first supercell. The median of those falls was 0.4 eV (17% of the gap), and the largest 1.9 eV. Counting unstable charges too, 27 of 424 states fell by over 0.1 eV. This record's values include no such further random structures.", "To scale any error here, 0.1 eV is 7% of this crystal's gap in HSE06. The tests and other runs of ours that the methods' notes cite mostly used earlier builds of the programs."], "on r²SCAN+rVV10": ["Aligned by the mean electrostatic potential, HSE06's valence-band top lies 0.29 eV below r²SCAN+rVV10's, and its conduction-band bottom 0.11 eV above r²SCAN+rVV10's, whose gap is 1.03 eV with the supercell's settings. Unless it is said below, a deep level stays put while those edges move, so its depth changes by that edge's shift.", "With r²SCAN+rVV10, VASP also relaxed the states that are stable or nearly so in a larger supercell, of 96 atoms whose images lie 12.7 Å apart, and corrected them likewise. That changed their energies by +0.03 eV at 0, +0.05 eV at −1, +0.07 eV at −2, +0.14 eV at −3 and +0.14 eV at −4. In that cell they and the perfect crystal were last relaxed with four k-points in place of one, which by itself changed their energies by up to 0.11 eV. One more state was run in that cell, but at a charge of +1, a carrier that was held in the first cell didn't stay localised there by our test, which can be too strict, so its energy is less sure. The results include those changes, while the structures and the relaxation that follows a capture are the first cell's. Any other charge takes the change of the nearest one that was repeated. Counting from the valence-band top, the first cell alone gave (0/−1) at 0.26 eV; (−1/−2) at 0.73 eV; (−2/−3) at 1.22 eV.", "No positive state was found to be stable in the gap (though the crossing (+1/0) lies only 0.17 eV inside the valence band).", "At a charge of −2, it has 6 S at 2.50 Å, where Mo had 6 S at 2.40 Å. At a charge of −1, with one unpaired electron and 83% of the atoms' spin on six Mo, it has 6 S at 2.49 to 2.52 Å, where Mo had 6 S at 2.40 Å. At a charge of −3, with one unpaired electron and 69% of the atoms' spin on four Mo, it has 6 S at 2.49 Å, where Mo had 6 S at 2.40 Å. At a charge of 0, with two unpaired electrons and 82% of the atoms' spin on six Mo, it has 6 S at 2.51 Å, where Mo had 6 S at 2.40 Å.", "At a charge of −2 the defect can capture a hole from the valence-band top, which frees 0.75 eV. The atoms then move, by 0.6 amu^½ Å in mass-weighted distance, and give 0.02 eV to phonons, so the emission peaks at 0.72 eV. They relax too little within the cell for the phonons' energy to be told from noise, but by a classical estimate the band is 0.08 eV wide at half its height at 300 K. As it came, that energy is 39 meV, for a Huang–Rhys factor of 0.6, which is only for information. The two states' parabolas cross 5.6 eV up, which is the classical barrier to capture without light. Any error in HSE06's gap passes into these energies. With so little relaxation the barrier can't be told from noise either. In our tests of an earlier version of this method in GaN, emission peaks were 0.15 to 0.9 eV too low, or 4 to 26% of its gap. This capture's relaxation rests on one k-point in the first supercell, and has no usable check on more. ", "Each layer's mean position in its plane was held, since in a supercell one defect can make whole layers slide, as it couldn't in a large crystal. The spin isn't settled, since in the first supercell, with no unpaired electrons the charge of 0 lies only about 0.07 eV higher than with two; and with three unpaired electrons the charge of −1 lies only about 0.05 eV higher than with one; and with two unpaired electrons the charge of −2 lies only about 0.07 eV higher than with none. That near the conduction-band bottom, and at so high a charge, (−2/−3) may not lie in the gap at all, given the error of the correction for the cell's size. No sure result came of the search for a distortion that traps a hole at a charge of −2, so a lower state at a charge of −1 may have been missed.", "The size correction reaches 3.2 eV in the first supercell, so the energy at a charge of −3 and −4 is less sure.", "The chemical potentials rest on energies at 0 K in r²SCAN+rVV10, by our DFT code, of the elements, the host and any competing phases, each relaxed within its symmetry and searched for lower magnetic states in small cells. Those phases were picked from lists of known and predicted crystals by earlier calculations and learned potentials' estimates, so one may have been missed. Unmeasured cells that seem to be only the host with a little of the guest weren't counted.", "The formation energy depends only on the difference between the two chemical potentials, and other pairs may give the same.", "The potentials depend on a compound of which our lists have no measured structure. If it isn't really so stable, the defect would usually cost less."], "on HSE06": ["Our DFT code then relaxed the perfect cell and ten of the defect's structures in HSE06, on the same lattice but without dispersion forces. The perfect cell's atoms moved by up to 0.02 Å, which gained 0.12 eV, and the defect's structures were given the same moves beforehand. The valence-band top and the gap of 1.30 eV are HSE06's by our DFT code for the crystal's own cell, whose atoms were relaxed likewise, but on a k-mesh and with its symmetry kept. That narrowed the gap by 0.13 eV.", "At each structure's end our DFT code searched for a lower electronic state, with the net spin free. The atoms were held in that search, so it can miss a state that is lower only once they have moved. At a charge of −2 the state that counts is that search's, with opposed moments and no net spin, and lies 0.10 eV below the state with no net spin from which the search began, which is part of its gain on relaxing.", "With r²SCAN+rVV10, VASP also relaxed the states that are stable or nearly so in a larger supercell, of 96 atoms whose images lie 12.7 Å apart, and corrected them likewise. That changed their energies by +0.03 eV at 0, +0.05 eV at −1, +0.07 eV at −2, +0.14 eV at −3 and +0.14 eV at −4. In that cell they and the perfect crystal were last relaxed with four k-points in place of one, which by itself changed their energies by up to 0.11 eV. One more state was run in that cell, but at a charge of +1, a carrier that was held in the first cell didn't stay localised there by our test, which can be too strict, so its energy is less sure. HSE06 wasn't run in that cell, and its energies at those charges are given the same changes. Any other charge takes the change of the nearest one that was repeated.", "As the Fermi level rises through the gap, the defect's charge goes from 0 to −1, then −2, then −3. (0/−1) lies 0.08 eV above the valence-band top and 1.21 eV below the conduction-band bottom. (−1/−2) lies 0.58 eV above the valence-band top and 0.72 eV below the conduction-band bottom. (−2/−3) lies 1.18 eV above the valence-band top and 0.12 eV below the conduction-band bottom. No positive state was found to be stable in the gap (though the crossing (+1/0) lies only 0.33 eV inside the valence band).", "Counting from the valence-band top, the study from r²SCAN+rVV10's energies, in HSE06's gap of 1.43 eV on r²SCAN's structure, has (0/−1) at 0.27 eV; (−1/−2) at 0.75 eV; (−2/−3) at 1.29 eV.", "At a charge of −2, it has 6 S at 2.48 to 2.52 Å, where Mo had 6 S at 2.39 Å. At a charge of −1, with one unpaired electron and 83% of the atoms' spin on six Mo, it has 6 S at 2.50 Å, where Mo had 6 S at 2.39 Å. At a charge of −3, with one unpaired electron and 54% of the atoms' spin on two Mo, it has 6 S at 2.47 to 2.50 Å, where Mo had 6 S at 2.39 Å. At a charge of 0, with two unpaired electrons and 73% of the atoms' spin on six Mo, it has 6 S at 2.51 Å, where Mo had 6 S at 2.39 Å.", "The defect's own relaxation in HSE06 gained 0.02 eV at +2, 0.01 eV at +1, 0.01 eV at 0, 0.01 eV at −1, 0.11 eV at −2, 0.01 eV at −3 and 0.01 eV at −4.", "At a charge of −1 the defect can capture an electron from the conduction-band bottom, which frees 0.72 eV. The atoms then move, by 0.4 amu^½ Å in mass-weighted distance, and give 0.02 eV to phonons, so the emission peaks at 0.70 eV. They relax too little within the cell for the phonons' energy to be told from noise, but by a classical estimate the band is 0.08 eV wide at half its height at 300 K. As it came, that energy is 35 meV, for a Huang–Rhys factor of 0.6, which is only for information. The two states' parabolas cross 5.8 eV up, which is the classical barrier to capture without light. Any error in HSE06's gap passes into these energies. With so little relaxation the barrier can't be told from noise either. This hybrid's light, as it's calculated here, wasn't checked against measurement.", "Each layer's mean position in its plane was held, since in a supercell one defect can make whole layers slide, as it couldn't in a large crystal. That near the conduction-band bottom, and at so high a charge, (−2/−3) may not lie in the gap at all, given the error of the correction for the cell's size. No sure result came of the search for a distortion that traps a hole at a charge of −2, so a lower state at a charge of −1 may have been missed."], "on DD-RSH-CAM": ["Our DFT code then relaxed the perfect cell and ten of the defect's structures in DD-RSH-CAM, on the same lattice but without dispersion forces. The perfect cell's atoms moved by up to 0.02 Å, which gained 0.13 eV, and the defect's structures were given the same moves beforehand. The valence-band top and the gap of 1.32 eV are DD-RSH-CAM's by our DFT code for the crystal's own cell, whose atoms were relaxed likewise, but on a k-mesh and with its symmetry kept. That narrowed the gap by 0.13 eV. DD-RSH-CAM's share of exact exchange falls from 100% at short range to 8% at long range, which is the inverse of the crystal's electronic permittivity, and is half way between at 0.3 Å. Where a band edge is made of d levels whose shell isn't full, DD-RSH-CAM's gap can be far too wide: by 1 to 3 eV in the monoxides from MnO to NiO (Liu et al., 2020, J. Phys.: Condens. Matter 32, 015502). In our tests it is 0.7 eV too wide in TiO₂, whose shell is empty, and in LiCoO₂, whose cobalt has no moment, it is 6.5 eV where HSE06 gives 4.2.", "At each structure's end our DFT code searched for a lower electronic state, with the net spin free. The atoms were held in that search, so it can miss a state that is lower only once they have moved. At a charge of −2 the state that counts is that search's, with opposed moments and no net spin, and lies 0.10 eV below the state with no net spin from which the search began, which is part of its gain on relaxing.", "With r²SCAN+rVV10, VASP also relaxed the states that are stable or nearly so in a larger supercell, of 96 atoms whose images lie 12.7 Å apart, and corrected them likewise. That changed their energies by +0.03 eV at 0, +0.05 eV at −1, +0.07 eV at −2, +0.14 eV at −3 and +0.14 eV at −4. In that cell they and the perfect crystal were last relaxed with four k-points in place of one, which by itself changed their energies by up to 0.11 eV. One more state was run in that cell, but at a charge of +1, a carrier that was held in the first cell didn't stay localised there by our test, which can be too strict, so its energy is less sure. DD-RSH-CAM wasn't run in that cell, and its energies at those charges are given the same changes. Any other charge takes the change of the nearest one that was repeated.", "As the Fermi level rises through the gap, the defect's charge goes from 0 to −1, then −2, then −3. (0/−1) lies 0.11 eV above the valence-band top and 1.21 eV below the conduction-band bottom. (−1/−2) lies 0.60 eV above the valence-band top and 0.73 eV below the conduction-band bottom. (−2/−3) lies 1.19 eV above the valence-band top and 0.13 eV below the conduction-band bottom. No positive state was found to be stable in the gap (though the crossing (+1/0) lies only 0.30 eV inside the valence band).", "Counting from the valence-band top, the study from r²SCAN+rVV10's energies, in HSE06's gap of 1.4 eV, has (0/−1) at 0.27 eV; (−1/−2) at 0.75 eV; (−2/−3) at 1.29 eV. That puts (0/−1) 1.15 eV, (−1/−2) 0.68 eV and (−2/−3) 0.14 eV below HSE06's conduction-band bottom.", "At a charge of −2, it has 6 S at 2.48 to 2.52 Å, where Mo had 6 S at 2.39 Å. At a charge of −1, with one unpaired electron and 83% of the atoms' spin on six Mo, it has 6 S at 2.50 Å, where Mo had 6 S at 2.39 Å. At a charge of −3, with one unpaired electron and 55% of the atoms' spin on two Mo, it has 6 S at 2.47 to 2.50 Å, where Mo had 6 S at 2.39 Å. At a charge of 0, with two unpaired electrons and 73% of the atoms' spin on six Mo, it has 6 S at 2.51 Å, where Mo had 6 S at 2.39 Å.", "The defect's own relaxation in DD-RSH-CAM gained 0.02 eV at +2, 0.01 eV at +1, 0.01 eV at 0, 0.01 eV at −1, 0.10 eV at −2, 0.01 eV at −3 and 0.01 eV at −4.", "At a charge of −1 the defect can capture an electron from the conduction-band bottom, which frees 0.73 eV. The atoms then move, by 0.4 amu^½ Å in mass-weighted distance, and give 0.02 eV to phonons, so the emission peaks at 0.71 eV. They relax too little within the cell for the phonons' energy to be told from noise, but by a classical estimate the band is 0.07 eV wide at half its height at 300 K. As it came, that energy is 36 meV, for a Huang–Rhys factor of 0.5, which is only for information. The two states' parabolas cross 6.4 eV up, which is the classical barrier to capture without light. Any error in DD-RSH-CAM's gap passes into these energies. With so little relaxation the barrier can't be told from noise either. This hybrid's light, as it's calculated here, wasn't checked against measurement.", "Each layer's mean position in its plane was held, since in a supercell one defect can make whole layers slide, as it couldn't in a large crystal. That near the conduction-band bottom, and at so high a charge, (−2/−3) may not lie in the gap at all, given the error of the correction for the cell's size. No sure result came of the search for a distortion that traps a hole at a charge of −2, so a lower state at a charge of −1 may have been missed."]}, "run_times": ["HSE06 single point, with a search for lower states, in our DFT code (48 atoms): 139 s on 8 vCPUs (AMD EPYC).", "HSE06 relaxation, with a search for lower states, in our DFT code, 11 runs (48 atoms): 68 to 1,146 s each on 8 vCPUs (AMD EPYC, Intel Xeon).", "HSE06 band edges of the host in our DFT code (3 atoms): 7 s on 16 vCPUs (AMD EPYC).", "HSE06 relaxation of the host's own cell in our DFT code (3 atoms): 12 s on 8 vCPUs (AMD EPYC).", "HSE06 band edges of the host in our DFT code (3 atoms): 26 s on 8 vCPUs (Intel Xeon).", "DD-RSH-CAM single point, with a search for lower states, in our DFT code (48 atoms): 165 s on 8 vCPUs (AMD EPYC).", "DD-RSH-CAM relaxation, with a search for lower states, in our DFT code, 11 runs (48 atoms): 103 to 1,826 s each on 8 vCPUs (AMD EPYC, Intel Xeon).", "DD-RSH-CAM band edges of the host in our DFT code (3 atoms): 7 s on 16 vCPUs (AMD EPYC).", "DD-RSH-CAM relaxation of the host's own cell in our DFT code (3 atoms): 15 s on 8 vCPUs (Intel Xeon).", "DD-RSH-CAM band edges of the host in our DFT code (3 atoms): 17 s on 8 vCPUs (Intel Xeon).", "HSE06 single point, with a search for lower states, in our DFT code (48 atoms): 15 s on one H100.", "DD-RSH-CAM single point, with a search for lower states, in our DFT code (48 atoms): 22 s on one H100.", "HSE06 single point of a reference in our DFT code, 2 runs (1 to 2 atoms): 11 to 17 s each on 8 vCPUs (AMD EPYC).", "r²SCAN+rVV10 single point, with a search for lower states, in our DFT code, 5 runs (48 atoms): 67 to 233 s each on 8 vCPUs (AMD EPYC).", "r²SCAN+rVV10 single point of a reference in our DFT code, 2 runs (1 to 2 atoms): 4 to 5 s each on 8 vCPUs (AMD EPYC, Intel Xeon).", "G₀W₀ of the host in our DFT code (3 atoms): 116 s on 16 vCPUs (Intel Xeon).", "G₀W₀ of a doped supercell in our DFT code (48 atoms): 35 s on 16 vCPUs (AMD EPYC)."]}